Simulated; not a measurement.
{"formula": "CdMn(CO3)2", "space_group": "R-3", "property": "refractive index and optical absorption", "method": {"name": "r²SCAN+U by independent particles, moved to HSE06's gap, without excitons, local fields, phonons or spin–orbit coupling", "program": "dft", "known_error": "We have no test on magnets, and in our tests on 54 other crystals with direct gaps over 1.2 eV, it missed the refractive index measured below the gap by 3% on average."}, "notes": ["In a magnet one shift for all transitions is crude, and those within an ion's own shell, which colour many such crystals, are missing.", "The onsets share the error of HSE06's gap. We have no test on such salts of divalent manganese, and in our tests on ten ionic halides without moments, to which it gave 4 to 6 eV, HSE06 was 1.1 to 2.6 eV narrower than the measured band gap.", "The remaining notes are on the crystal's structure and ground state.", "In our tests on oxides of divalent Mn or Ni, the gap in r²SCAN with a U was mostly too narrow, by up to 1.8 eV.", "r²SCAN+U can choose the wrong magnetic order, or give one to a crystal that really has none."], "caution": "Some of these results are doubtful; see the notes after them.", "values": {"refractive_index_at_long_wavelengths": 1.75, "electronic_permittivity": 3.07, "refractive_index_at_589_nm": 1.77, "refractive_index_at_589_nm_by_polarisation": {"across c": 1.84, "along c": 1.63}, "birefringence_at_long_wavelengths": 0.2, "birefringence_at_589_nm": 0.212, "abbe_number": 49, "onset_of_direct_absorption_at_1_per_μm_eV": 4.97, "onset_above_band_gap_eV": 0.47, "onset_of_direct_absorption_at_10_per_μm_eV": 5.98, "direct_absorption_at_589_nm_per_μm": 0, "efficiency_of_an_ideal_solar_cell_0.5_μm_thick_by_direct_absorption_percent": 0.0}, "structure": {"cell": {"a": 4.864, "c": 15.935}, "sites": [["Cd", "3a", 0, 0, 0], ["Mn", "3b", 0, 0, 0.5], ["C", "6c", 0, 0, 0.2477], ["O", "18f", 0.0156, 0.2718, 0.2478]], "relaxed_in": "r²SCAN+U (U = 1.7 eV on Mn)", "starting_structure": "a calculated one from the Open Quantum Materials Database"}, "ground_state": {"method": "r²SCAN+U", "program": "dft", "energy_above_hull_meV_per_atom": 0, "magnetic_order": "antiferromagnetic"}, "notes_on_the_results": {"notes": ["Every transition is moved up by 1.11 eV, which makes the least direct gap 4.56 eV, as in HSE06. The band gap in HSE06 is 4.50 eV, and without phonons nothing is absorbed between the two.", "The transition across r²SCAN+U's least direct gap is forbidden or nearly so: its Kane energy 2|p|²/m is under 0.01 eV. The first transition at that point whose mean Kane energy is 1 eV or more lies 1.83 eV higher.", "Direct absorption that is under 1 per μm, but can still matter in a thick piece, begins at the least direct gap of 4.56 eV.", "Some polarisation reaches 1 per μm at 4.89 eV, and at 5.44 eV all of them do, a spread of 0.55 eV. By axis, it is first reached at 4.90 eV across c and 5.43 eV along c.", "Up to 12 eV, the mean ε₂, smoothed by 0.1 eV, has a peak of 3.6 at 8.5 eV.", "The order of its spins splits polarisations that the given structure makes alike, so the spread of the onsets is unsure, and the birefringence may owe something to that order."]}, "run_times": {"this_property": ["HSE06 single point with band energies (20 atoms, 24 k-points, bands at 6 k-points, spin-polarised): 38 s on 16 vCPUs (AMD EPYC).", "r²SCAN+U single point with independent-particle optics (20 atoms, 256 k-points, 141 bands, k·p interpolation between the k-points, spin-polarised): 4.0 min on 16 vCPUs (Intel Xeon).", "r²SCAN+U single point with independent-particle optics (20 atoms, 256 k-points, 1 k-point for the optics, 40 empty bands, spin-polarised): 80 s on 16 vCPUs (Intel Xeon).", "Together these used 95 vCPU-minutes."]}}